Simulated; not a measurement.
{"material": "amorphous Hf₀.₉La₀.₁O₁.₉₅ on Si₃Ge", "family": "amorphous insulators on silicon, germanium and other cubic channels", "design": {"channel": "Si3Ge", "host": "Hf", "guest": "La", "share": 0.1, "nitrogen": 0}, "what": "one cell of amorphous Hf₀.₉La₀.₁O₁.₉₅", "formula": "Hf32La4O70", "method": "Quenched from the melt with the learned potential PET-MAD, which also gave the vibrations, and relaxed with its cell in r²SCAN (our DFT code). The gap with vibrations is from one snapshot, so its difference from the gap at rest is noisy. A gap is at Γ. It passes over one filled level for every 20 anions, and up to as many empty ones that are spread over fewer than ten atoms. The optical permittivity is from r²SCAN in VASP.", "check_against_measurements": {"summary": "This method failed its check, against internal photoemission from one group on 12 channels and photoemission from seven groups on silicon. Between channels, a change in the insulator's conduction edge over the channel's valence edge was 0.68 eV off (root mean square), where 0.5 was allowed and predicting no change gives 0.70. A change of insulator was 0.69 eV off for electrons, against 0.64, and 0.87 for holes, against 0.92. Without silica, both were about twice as far off as predicting no change. Against internal photoemission, the conduction edges of insulators other than silica lay 0.5 eV too low on silicon, on average, and 0.5 eV too high on germanium. Barriers for holes were 0.7 eV too high on average, and Al₂O₃'s and HfO₂'s on silicon 0.9 to 2.3 eV too high. Nine of the alloy channels weren't compared, SiGe among them. The channel's gap, which the barrier for electrons subtracts, is unchecked, as are the density, the permittivity and the bonds.", "properties": {}}, "caveats": ["By our own rule, a cell is partly crystallised if its cations' strongest Bragg peak is over half a perfect crystal's. Glassy ones have 0.15 to 0.4 of it, and some lie between.", "The hybrid's gaps of these glasses can miss those of real films by about 2 eV either way. Silica's is 9.9 eV against a measured 8.9 (Afanas'ev and Stesmans, 2000)."], "quench_ps": 13.8, "partly_crystallised": false, "density_g_cm3": 8.767, "optical_permittivity_zz": 4.147, "gap_ev": {"r2scan": 4.415, "hse06": 5.508, "dielectric_dependent_pbe0": 6.188, "dielectric_dependent_pbe0_with_vibrations": 5.973}, "cations": {"Hf": {"anions_around": 6.562, "median_bond_angstrom": 2.102}, "La": {"anions_around": 7.75, "median_bond_angstrom": 2.48}}, "largest_force_left_ev_angstrom": 0.039, "structure_from_learned_potential": {"lattice_angstrom": [[11.188, 0.0, 0.0], [0.0, 11.188, 0.0], [0.0, 0.0, 11.188]], "sites_fractional": [["O", 0.4635, 0.0075, 0.8959], ["La", 0.5843, 0.8872, 0.0959], ["O", 0.1423, 0.5525, 0.3804], ["O", 0.0381, 0.3747, 0.5643], ["Hf", 0.3337, 0.5795, 0.3108], ["Hf", 0.9152, 0.8908, 0.3517], ["Hf", 0.7998, 0.3626, 0.2128], ["Hf", 0.7044, 0.0883, 0.4259], ["Hf", 0.1354, 0.5291, 0.5751], ["Hf", 0.8634, 0.4254, 0.5232], ["O", 0.524, 0.6864, 0.9744], ["O", 0.2321, 0.262, 0.7266], ["O", 0.3809, 0.4954, 0.9851], ["O", 0.7695, 0.7219, 0.6935], ["O", 0.1354, 0.0187, 0.2554], ["O", 0.3666, 0.8881, 0.5743], ["O", 0.7377, 0.7413, 0.1447], ["Hf", 0.953, 0.7351, 0.6761], ["O", 0.1839, 0.2364, 0.1602], ["O", 0.0147, 0.5002, 0.1517], ["O", 0.528, 0.6038, 0.7238], ["O", 0.1865, 0.3727, 0.9538], ["O", 0.582, 0.8559, 0.7306], ["Hf", 0.1563, 0.231, 0.5639], ["O", 0.0345, 0.9124, 0.7216], ["O", 0.9819, 0.7267, 0.8534], ["O", 0.8783, 0.9347, 0.182], ["O", 0.3415, 0.9738, 0.3345], ["O", 0.707, 0.2251, 0.2791], ["O", 0.129, 0.2446, 0.3825], ["O", 0.1412, 0.1244, 0.9262], ["O", 0.2703, 0.3991, 0.542], ["Hf", 0.5764, 0.4954, 0.0468], ["Hf", 0.084, 0.3662, 0.255], ["Hf", 0.1956, 0.8937, 0.6153], ["O", 0.1786, 0.5185, 0.7455], ["O", 0.7265, 0.5329, 0.455], ["O", 0.5741, 0.2068, 0.4843], ["O", 0.22, 0.6773, 0.1785], ["Hf", 0.942, 0.0402, 0.6038], ["O", 0.3827, 0.8418, 0.1102], ["Hf", 0.0364, 0.6471, 0.2562], ["O", 0.1893, 0.9335, 0.0445], ["O", 0.8998, 0.0599, 0.422], ["O", 0.4062, 0.2639, 0.3021], ["O", 0.5062, 0.3379, 0.11], ["O", 0.0121, 0.1795, 0.6895], ["Hf", 0.6974, 0.6689, 0.3034], ["Hf", 0.2623, 0.1378, 0.3078], ["O", 0.7241, 0.2231, 0.8145], ["La", 0.0711, 0.5551, 0.9496], ["Hf", 0.8658, 0.8165, 0.039], ["Hf", 0.7711, 0.3948, 0.865], ["O", 0.6834, 0.5136, 0.2075], ["O", 0.9481, 0.2725, 0.1694], ["Hf", 0.236, 0.8631, 0.2335], ["Hf", 0.4754, 0.875, 0.4056], ["O", 0.451, 0.5844, 0.1774], ["Hf", 0.7028, 0.8563, 0.5822], ["O", 0.7361, 0.8977, 0.401], ["O", 0.2536, 0.4411, 0.2138], ["Hf", 0.559, 0.1914, 0.9024], ["La", 0.3662, 0.4265, 0.7822], ["O", 0.5691, 0.378, 0.8855], ["O", 0.3722, 0.111, 0.135], ["O", 0.8778, 0.7034, 0.3318], ["Hf", 0.543, 0.1796, 0.2033], ["Hf", 0.4602, 0.9767, 0.7069], ["O", 0.5235, 0.1476, 0.7233], ["O", 0.7955, 0.2552, 0.5235], ["Hf", 0.4225, 0.315, 0.475], ["O", 0.9536, 0.5751, 0.5964], ["O", 0.0825, 0.8113, 0.3289], ["Hf", 0.3527, 0.678, 0.0409], ["Hf", 0.3202, 0.3379, 0.0792], ["O", 0.5721, 0.0289, 0.2998], ["Hf", 0.0945, 0.2667, 0.8354], ["Hf", 0.5826, 0.5524, 0.5628], ["Hf", 0.1111, 0.8644, 0.8918], ["O", 0.6135, 0.1114, 0.0531], ["O", 0.2188, 0.7156, 0.9248], ["O", 0.7433, 0.3651, 0.0424], ["O", 0.9509, 0.3824, 0.8656], ["Hf", 0.3099, 0.0568, 0.9739], ["O", 0.7405, 0.4258, 0.6759], ["O", 0.9154, 0.4182, 0.3486], ["Hf", 0.6588, 0.2564, 0.6428], ["O", 0.1205, 0.0358, 0.5365], ["O", 0.5182, 0.38, 0.6206], ["O", 0.56, 0.7824, 0.2784], ["O", 0.2637, 0.9401, 0.7822], ["Hf", 0.6402, 0.705, 0.8327], ["O", 0.5934, 0.7282, 0.4988], ["O", 0.7591, 0.0409, 0.6138], ["O", 0.7222, 0.8348, 0.9308], ["O", 0.8999, 0.8566, 0.5496], ["O", 0.457, 0.5074, 0.4324], ["O", 0.3779, 0.2284, 0.929], ["O", 0.3167, 0.1696, 0.4942], ["La", 0.0156, 0.0876, 0.1051], ["O", 0.0046, 0.7202, 0.09], ["O", 0.1314, 0.7261, 0.6035], ["O", 0.5647, 0.9761, 0.5336], ["O", 0.7179, 0.5623, 0.9172], ["O", 0.3347, 0.7517, 0.3654], ["O", 0.9639, 0.9449, 0.9581]]}, "structure_after_r2scan": {"lattice_angstrom": [[11.152, 0.071, 0.011], [0.071, 11.179, -0.013], [0.011, -0.013, 11.223]], "sites_fractional": [["O", 0.4622, 0.0065, 0.8953], ["La", 0.5827, 0.8876, 0.0985], ["O", 0.1436, 0.5541, 0.3813], ["O", 0.0383, 0.3751, 0.5651], ["Hf", 0.334, 0.5785, 0.3107], ["Hf", 0.9137, 0.8895, 0.3519], ["Hf", 0.7997, 0.3624, 0.2126], ["Hf", 0.7029, 0.0877, 0.423], ["Hf", 0.1346, 0.5296, 0.5742], ["Hf", 0.8641, 0.4254, 0.523], ["O", 0.5235, 0.6863, 0.975], ["O", 0.2324, 0.261, 0.7257], ["O", 0.3796, 0.4965, 0.984], ["O", 0.7693, 0.7236, 0.6951], ["O", 0.1382, 0.0207, 0.2558], ["O", 0.3657, 0.8851, 0.5751], ["O", 0.7392, 0.7426, 0.1467], ["Hf", 0.9519, 0.736, 0.6758], ["O", 0.1871, 0.2358, 0.1584], ["O", 0.0159, 0.5006, 0.1525], ["O", 0.5277, 0.6049, 0.7241], ["O", 0.1863, 0.3736, 0.9508], ["O", 0.5805, 0.857, 0.7315], ["Hf", 0.1564, 0.2302, 0.5638], ["O", 0.0325, 0.9131, 0.7205], ["O", 0.9808, 0.7284, 0.853], ["O", 0.8776, 0.9355, 0.1828], ["O", 0.3435, 0.9729, 0.3347], ["O", 0.7066, 0.2267, 0.2788], ["O", 0.1318, 0.2467, 0.3826], ["O", 0.1408, 0.1241, 0.926], ["O", 0.2708, 0.3994, 0.5432], ["Hf", 0.5772, 0.4951, 0.047], ["Hf", 0.084, 0.3642, 0.2537], ["Hf", 0.1946, 0.8922, 0.6149], ["O", 0.1785, 0.5209, 0.7443], ["O", 0.7266, 0.5338, 0.455], ["O", 0.5759, 0.2067, 0.4854], ["O", 0.2207, 0.6773, 0.1792], ["Hf", 0.9401, 0.0414, 0.6034], ["O", 0.3807, 0.8419, 0.1098], ["Hf", 0.0385, 0.6477, 0.2556], ["O", 0.1875, 0.9345, 0.0444], ["O", 0.898, 0.0586, 0.4215], ["O", 0.4086, 0.2629, 0.3036], ["O", 0.5058, 0.3383, 0.1092], ["O", 0.0121, 0.1793, 0.6894], ["Hf", 0.6984, 0.6688, 0.3034], ["Hf", 0.2657, 0.1376, 0.3081], ["O", 0.7259, 0.2225, 0.8154], ["La", 0.0688, 0.5556, 0.9485], ["Hf", 0.8658, 0.8178, 0.039], ["Hf", 0.7708, 0.3945, 0.864], ["O", 0.6844, 0.5146, 0.207], ["O", 0.9489, 0.2731, 0.1665], ["Hf", 0.237, 0.8643, 0.2343], ["Hf", 0.4742, 0.8717, 0.4087], ["O", 0.4509, 0.5835, 0.1771], ["Hf", 0.7011, 0.8573, 0.583], ["O", 0.7341, 0.8954, 0.402], ["O", 0.2536, 0.4411, 0.2137], ["Hf", 0.5599, 0.1905, 0.9014], ["La", 0.3653, 0.4273, 0.7806], ["O", 0.5696, 0.3773, 0.8859], ["O", 0.3765, 0.1058, 0.1373], ["O", 0.8791, 0.7022, 0.3323], ["Hf", 0.5444, 0.1802, 0.2014], ["Hf", 0.4579, 0.9776, 0.7064], ["O", 0.5247, 0.1467, 0.724], ["O", 0.7983, 0.2555, 0.5233], ["Hf", 0.4233, 0.3146, 0.4761], ["O", 0.9523, 0.5762, 0.596], ["O", 0.082, 0.8127, 0.3271], ["Hf", 0.3522, 0.6782, 0.0412], ["Hf", 0.3193, 0.3416, 0.0766], ["O", 0.5744, 0.0298, 0.2982], ["Hf", 0.095, 0.2656, 0.8348], ["Hf", 0.5826, 0.5513, 0.5641], ["Hf", 0.1114, 0.8656, 0.8912], ["O", 0.6155, 0.1107, 0.0515], ["O", 0.218, 0.7157, 0.9262], ["O", 0.7432, 0.3668, 0.042], ["O", 0.9508, 0.3842, 0.8644], ["Hf", 0.311, 0.0568, 0.9774], ["O", 0.7402, 0.4253, 0.6754], ["O", 0.9151, 0.4159, 0.3481], ["Hf", 0.6623, 0.2533, 0.643], ["O", 0.1198, 0.0357, 0.5359], ["O", 0.5191, 0.3791, 0.6212], ["O", 0.5585, 0.7802, 0.2798], ["O", 0.2616, 0.938, 0.7806], ["Hf", 0.639, 0.7062, 0.8335], ["O", 0.5921, 0.7286, 0.5022], ["O", 0.7562, 0.0442, 0.6132], ["O", 0.7201, 0.835, 0.9328], ["O", 0.8985, 0.8577, 0.5501], ["O", 0.4567, 0.5071, 0.4335], ["O", 0.3782, 0.2274, 0.9319], ["O", 0.3186, 0.1688, 0.495], ["La", 0.0165, 0.0859, 0.105], ["O", 0.0044, 0.7201, 0.0893], ["O", 0.131, 0.7256, 0.602], ["O", 0.5617, 0.976, 0.5341], ["O", 0.7184, 0.5626, 0.9156], ["O", 0.3339, 0.7506, 0.3659], ["O", 0.9626, 0.946, 0.9576]]}, "run_times": ["r²SCAN and HSE06 on the channel's crystal in our DFT code (8 atoms): 120 s on 16 vCPUs (Intel Xeon).", "melt, quench and vibrations of the glass with PET-MAD, 6 runs (106 atoms): 1,339 to 1,938 s each on 4 vCPUs (AMD EPYC).", "r²SCAN relaxation of the glass in our DFT code, 6 runs (106 atoms): 173 to 441 s each on 16 vCPUs (AMD EPYC, Intel Xeon).", "levels of the glass in our DFT code, once with HSE06 and twice with dielectric-dependent PBE0, 6 runs (106 atoms): 516 to 2,639 s each on 16 vCPUs (AMD EPYC, Intel Xeon).", "melt and quench of the insulator on the channel with PET-MAD, 10 runs (216 atoms): 539 to 1,127 s each on 16 vCPUs (AMD EPYC, Intel Xeon).", "r²SCAN relaxation of the stack in our DFT code, 10 runs (216 atoms): 195 to 488 s each on 16 vCPUs (AMD EPYC, Intel Xeon)."]}